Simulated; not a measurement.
{"formula": "BaLaAuTe3", "space_group": "Pnma", "property": "refractive index and optical absorption", "method": {"name": "r²SCAN+rVV10 by independent particles, moved to HSE06's gap, without excitons, local fields, phonons or spin–orbit coupling", "program": "dft", "known_error": "In our tests on 54 crystals with direct gaps over 1.2 eV, it missed the refractive index measured below the gap by 3% on average, while Abbe numbers were about a quarter too high, and absorption near the edge was often only half the measured."}, "notes": ["If p, d or f levels of Au and Te form a band edge, spin–orbit coupling mixes them, which can brighten a weak or forbidden transition, though not one that parity forbids, and can shrink the spread between polarisations. r²SCAN+rVV10 misplaces the f levels of La, so the transitions from or to them are unreliable.", "The onsets share the error of HSE06's gap. In our tests on 150 semiconductors to which it gave 1 to 4 eV, HSE06 missed the measured gap by 0.3 eV on average, and was up to about 1 eV too narrow in ionic ones.", "The remaining notes are on the crystal's structure and ground state.", "Without spin–orbit coupling, a narrow gap in r²SCAN+rVV10 of a compound of Sb, Te, Hg or Tl can be too wide as well as too narrow.", "With spin–orbit coupling a gap in r²SCAN+rVV10 is usually too narrow, so it needn't be nearer the real one than the gap without."], "caution": "Some of these results are doubtful; see the notes after them.", "values": {"refractive_index_at_long_wavelengths": 2.94, "electronic_permittivity": 8.66, "refractive_index_at_589_nm": 3.55, "refractive_index_at_589_nm_by_polarisation": {"along a": 3.53, "along b": 3.6, "along c": 3.53}, "birefringence_at_long_wavelengths": 0.048, "birefringence_at_589_nm": 0.073, "abbe_number": null, "onset_of_direct_absorption_at_1_per_μm_eV": 1.89, "onset_above_band_gap_eV": 0.52, "onset_of_direct_absorption_at_10_per_μm_eV": 2.59, "direct_absorption_at_589_nm_per_μm": 3.0, "efficiency_of_an_ideal_solar_cell_0.5_μm_thick_by_direct_absorption_percent": 18.2}, "structure": {"cell": {"a": 11.786, "b": 4.556, "c": 15.02}, "sites": [["Ba", "4c", 0.2368, 0.25, 0.0039], ["La", "4c", 0.4883, 0.25, 0.2468], ["Au", "4c", 0.2531, 0.25, 0.717], ["Te", "4c", 0.0709, 0.25, 0.6019], ["Te", "4c", 0.2403, 0.25, 0.3301], ["Te", "4c", 0.4474, 0.25, 0.609]], "relaxed_in": "r²SCAN+rVV10", "starting_structure": "a calculated one from the Open Quantum Materials Database"}, "ground_state": {"method": "r²SCAN+rVV10", "program": "dft", "energy_above_hull_meV_per_atom": 0, "magnetic_order": "none"}, "notes_on_the_results": {"notes": ["Every transition is moved up by 0.26 eV, which makes the least direct gap 1.38 eV, as in HSE06. That is also its band gap.", "The transition across r²SCAN+rVV10's least direct gap, at Γ, is forbidden or nearly so: its Kane energy 2|p|²/m is under 0.01 eV. The first transition at that point whose mean Kane energy is 1 eV or more lies 0.65 eV higher.", "Direct absorption that is under 1 per μm, but can still matter in a thick piece, begins at the least direct gap of 1.38 eV.", "Some polarisation reaches 1 per μm at 1.86 eV, and at 2.15 eV all of them do, a spread of 0.29 eV. By axis, it is first reached at 2.15 eV along a, 1.98 eV along b and 1.86 eV along c.", "Up to 8 eV, the mean ε₂, smoothed by 0.1 eV, has a peak of 15 at 3.3 eV.", "Light of 589 nm lies above the direct gap, so the index there is the real part of a complex one, which we haven't tested and which can change fast with the wavelength. The mean index rises by 0.3647 from 656 to 486 nm, for an Abbe number of 7.0, which doesn't count, since the crystal absorbs at or near those wavelengths.", "Sunlight (AM1.5G) offers 33.8 mA/cm² above the band gap of 1.38 eV, of which a film 500 nm thick on a mirror, with no reflection at its front, absorbs 18.6. With only the radiative loss of a perfect absorber with that gap, a film's efficiency would be 18.2%.", "Spin–orbit coupling, which is left out, narrows the least direct gap by 0.21 eV, and may move the onsets by as much. The absorption at 589 nm could then be much stronger.", "The remaining notes are on the crystal's structure and ground state.", "The ground state's band edges weren't searched for again with spin–orbit coupling, so its gap with that may be too wide."]}, "run_times": {"this_property": ["HSE06 single point with band energies (24 atoms, 10 k-points, bands at 3 k-points): 39 s on 32 vCPUs (Intel Xeon).", "r²SCAN+rVV10 single point with independent-particle optics (24 atoms, 20 k-points, 10-point k-mesh for the optics, 382 bands, k·p interpolation between the k-points): 9.0 min on 4 vCPUs (Intel Xeon).", "r²SCAN+rVV10 single point with independent-particle optics (24 atoms, 20 k-points, 1 k-point for the optics, 108 empty bands): 3.7 min on 4 vCPUs (Intel Xeon).", "Together these used 72 vCPU-minutes."]}}